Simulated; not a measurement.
{"formula": "LiGeBO4", "space_group": "I-4", "property": "dielectric response", "method": {"name": "r²SCAN perturbation theory, at 0 K", "program": "dft", "known_error": "In our tests against measurements, in r²SCAN, electronic permittivities of main-group and closed-shell compounds were typically 4% too high (65 crystals), and static ones under 20 were 4% off (85, mostly measured at room temperature)."}, "notes": ["The indices and the reflectance, at normal incidence, hold well below the gap and above the vibrations, and the polarisability is by Clausius and Mossotti's relation. A single permittivity is a mean over directions, and the single index and the reflectance follow from the mean electronic permittivity. The principal indices are listed lowest first, and the birefringence is their spread.", "Tensors have x along a and y in the plane of a and b, and a Born tensor is that of the atom at its site's listed position, with a row for each direction of the field.", "The listed frequencies are harmonic, at Γ and transverse, with each degenerate set given once. Stability away from Γ wasn't calculated.", "The static permittivity is for a cell that keeps its shape, so it leaves out any part from a piezoelectric strain.", "The remaining notes are on the crystal's structure and ground state.", "The gap in r²SCAN is typically 20 to 30% too narrow, by our tests."], "structure": {"cell": {"a": 4.496, "c": 6.909}, "sites": [["Li", "2a", 0, 0, 0], ["Ge", "2b", 0, 0, 0.5], ["B", "2c", 0, 0.5, 0.25], ["O", "8g", 0.1706, 0.287, 0.3679]], "relaxed_in": "r²SCAN", "starting_structure": "a measured one from the Crystallography Open Database"}, "values": {"static_permittivity": 6.29, "electronic_permittivity": 2.87, "ionic_permittivity": 3.41, "refractive_index": 1.69, "principal_refractive_indices": [1.691, 1.691, 1.702], "birefringence": 0.011, "reflectance_below_the_gap": 0.066, "electronic_polarisability_Å3_per_formula_unit": 6.41, "static_permittivity_tensor": [[5.99, 0, 0], [0, 5.99, 0], [0, 0, 6.87]], "electronic_permittivity_tensor": [[2.86, 0, 0], [0, 2.86, 0], [0, 0, 2.9]], "born_charges_e": [{"site": "Li", "mean": 1.08, "tensor": [[1.12, -0.01, 0], [0.01, 1.12, 0], [0, 0, 1.0]]}, {"site": "Ge", "mean": 3.33, "tensor": [[3.31, -0.26, 0], [0.26, 3.31, 0], [0, 0, 3.37]]}, {"site": "B", "mean": 2.51, "tensor": [[2.46, 0.67, 0], [-0.67, 2.46, 0], [0, 0, 2.62]]}, {"site": "O", "mean": -1.73, "tensor": [[-1.42, -0.03, -0.19], [0.18, -2.02, 0.67], [-0.22, 0.68, -1.75]]}], "infrared_active_frequencies_cm-1": [242, 308, 375, 420, 474, 602, 750, 801, 904, 924], "permittivity_that_each_adds": [0.43, 0.02, 0.93, 0.19, 0.75, 0.0, 0.02, 0.09, 0.35, 0.64], "other_optical_frequencies_cm-1": [414, 532, 917], "highest_polar_longitudinal_frequency_cm-1": 1095}, "measured": ["The measured static permittivity is 6.28, by microwave resonance, on a polycrystal (Xing et al., Ceramics International, 2020).", "A static permittivity can change greatly with temperature where a phonon is soft.", "Measured: refractive index 1.6914 (at 589 nm, greatest principal value).", "Measured: refractive index 1.6857 (at 589 nm, middle principal value)."], "ground_state": {"method": "r²SCAN", "program": "dft", "energy_above_hull_meV_per_atom": 0, "magnetic_order": "none"}, "notes_on_the_results": {"notes": ["Of the 3.41 that the ions add to the mean permittivity, 0.93 comes from the vibration at 375 cm⁻¹ (kinetic energy 55% O, 25% Ge and 19% Li), 0.75 from that at 474 cm⁻¹ (54% O, 25% Ge and 12% Li) and 0.64 from that at 924 cm⁻¹ (75% B and 25% O). The lowest vibration that adds 0.1 or more is at 242 cm⁻¹ (91% O), and adds 0.43. The polar vibrations' mean frequency, weighted by what each adds and taken over inverse squares, is 415 cm⁻¹.", "The lowest optical vibration's kinetic energy is 91% O, and the highest one's 75% B and 25% O."]}, "run_times": {"this_property": ["r²SCAN DFPT Γ-point phonons, permittivity and Born charges with their ground state (7 atoms, 5×5×5 k-mesh, further k-points of its own for the field's response): 13 s on 4 vCPUs (AMD EPYC 9R45)."]}}